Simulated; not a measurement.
{"formula": "Pt3Ga4", "space_group": "C2/m", "property": "optical response and colour of a metal", "method": {"name": "r²SCAN", "program": "dft", "known_error": "In our tests on 21 metals, its reflectance near 633 nm missed the measured one by 4 percentage points in the median, but by 19 to 28 in copper, TiN and AuAl₂, and in an earlier test by 38 in VN."}, "notes": ["The spectrum is that of independent particles, without local fields or spin–orbit coupling. The free electrons' damping isn't calculated, but taken as 0.1 eV. The transitions between bands are smeared by 0.1 eV, and their lifetimes, which would smooth peaks and dips, are left out.", "A reflectance is a flat surface's at normal incidence, and the colour is that of its mirror reflection in daylight. They and ε are means over polarisations. The film is free-standing and has that mean ε, and the sunlight is AM1.5G. The sphere is far smaller than the wavelength, and a value for a range is a mean over photon energy. The dip is the lowest clear local minimum from 390 to 750 nm, and its place is only rough.", "The lowest plasmon is taken as the first energy at which ε₁ rises through zero with an ε₂ under 2, or under 5 if that zero is sharp. The strongest peak of energy loss can lie far higher. Over 8 eV ε₁ often grazes zero, so the plasmon can be many eV wide, and another zero could have counted. Its energy hasn't been tested against measurement."], "values": {"unscreened_plasma_energy_of_free_electrons_eV": 4.95, "least_unscreened_plasma_energy_over_polarisations_eV": 3.82, "polarisation_of_plasmon_and_onset": "in the direction in which the crystal conducts best", "lowest_plasmon_eV": 13.04, "interband_onset_eV": null, "reflectance_percent": {"450 nm": 56, "550 nm": 52, "633 nm": 52, "650 nm": 51}, "permittivity_at_633_nm": {"ε1": -0.65, "ε2": 19}, "dip_in_reflectance": {"wavelength_nm": 670, "reflectance_percent": 51}, "interband_ε2": {"0.5 eV": 63, "0.75 eV": 52, "1 eV": 34, "1.25 eV": 23, "1.5 eV": 18, "2 eV": 19, "3 eV": 13, "5 eV": 7.5}, "plasmonic_quality_−ε1/ε2_at_633_nm": 0.03, "colour_CIELAB": {"L*": 78, "a*": 0, "b*": -2, "C*": 3}, "sunlight_absorbed_by_an_opaque_piece_percent": 39, "daylight_through_a_10_nm_film_percent": 25, "width_of_hyperbolic_range_eV": 0.0, "absorption_of_a_small_sphere_in_water_um2_per_um3": {"400 to 700 nm": 15, "700 to 1350 nm": 6.3}, "mean_interband_ε2_from_800_to_2500_nm": 36}, "structure": {"cell": {"a": 12.243, "b": 3.644, "c": 6.153, "beta": 113.46}, "sites": [["Pt", "2a", 0, 0, 0], ["Pt", "4i", 0.2499, 0, 0.3041], ["Ga", "4i", 0.1559, 0, 0.8337], ["Ga", "4i", 0.4118, 0, 0.6994]], "relaxed_in": "r²SCAN", "starting_structure": "a calculated one from the Alexandria database"}, "ground_state": {"method": "r²SCAN", "program": "dft", "energy_above_hull_meV_per_atom": 97, "magnetic_order": "none"}, "notes_on_the_results": {"notes": ["The free electrons' plasma energy is 4.95 eV (6.0 along b, 4.8 at 30° from c and 3.8 at 54° from a). The plasmon is given for light polarised in the direction in which the crystal conducts best. That polarisation's ε₁ first rises through zero at 1.66 eV, but with an ε₂ of 22 that is too damped to count as a plasmon. The lowest zero that is sharp, or has little loss, is the plasmon at 13.04 eV.", "For light polarised in the direction in which the crystal conducts best, the ε₂ of the transitions between bands is already over 1 at 0.3 eV, the lowest energy that is looked at, so no onset is given. A clear window, in which it stays under 1 just above the plasmon, is looked for only where the plasmon lies under 5 eV.", "At 633 nm, by axis, ε is −5.2 + 28i along b, −0.75 + 17i at 11° from a and 4.0 + 13i at 34° from c. Depending on the polarisation, the reflectance runs from 41 to 62%, a contrast of 21 points.", "The absorption of a small sphere of it in water has no strong, clear peak between 0.5 and 5 eV, but rises to 65 μm² per μm³ by 5 eV. The sphere's plasmon needs ε₁ near −3.5 and a small ε₂.", "From 1.67 eV to 3.49 eV, ε₁ is negative for one polarisation and positive for another, and that is the widest of several such stretches. But to count as hyperbolic it has to be larger in size than ε₂ in both, and no such range is 0.05 eV wide. Within that stretch it comes nearest at 2.47 eV, where ε is −9.5 + 18i along b and 7.4 + 14i at 55° from a."]}, "run_times": {"this_property": ["r²SCAN single point with independent-particle optics (7 atoms, 480 k-points, 53 empty bands): 46 min on 4 vCPUs (AMD EPYC)."]}}